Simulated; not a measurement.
{"title": "On chlorinated monoclinic HfO₂(-111), with 9.2 Cl per nm², one Hf atom takes 2 CF₃COO in exchange for the surface's halide", "sort": "ligand exchange", "process": "A model of a step in thermal atomic layer etching. Materials and reagents are varied systematically, so this pair needn't be a known or workable etch.", "surface": "chlorinated monoclinic HfO₂(-111), with 9.2 Cl per nm². The reacting atom is one of the top Hf atoms, chosen for its bonds to Cl. As prepared it has 4 O and 3 Cl as neighbours, of which no Cl is terminal. But the starting surface here is a rebuilt form that a search found, 0.76 eV below the prepared one in r²SCAN+rVV10, in which the Hf atom has already come out onto the surface, 3.2 Å from its site, and has 5 Cl and 1 O as neighbours. Some O and Cl have also changed sites.", "notation": "Each energy is that of its equation's right side less the left, so it's negative where energy is released. What isn't in square brackets is a gas.", "series": [{"series": "On chlorides, heavier halides and chlorinated surfaces, a metal atom takes 2 CF₃COO in exchange for the surface's halide", "what_changes": "the surface", "here": "chlorinated monoclinic HfO₂(-111), with 9.2 Cl per nm²"}, {"series": "On chlorinated monoclinic HfO₂(-111), with 9.2 Cl per nm², one Hf atom takes 2 of an anionic ligand in exchange for the surface's halide", "what_changes": "the ligand", "here": "CF₃COO"}, {"series": "On chlorinated monoclinic HfO₂(-111), with 9.2 Cl per nm², one Hf atom takes one CF₃COO after another", "what_changes": "their number", "here": 2}], "method": {"slab": "The slab was cut from the bulk crystal, with 3 trilayers, of which the lowest is held. Some of the top layer's O were each exchanged for two Cl, at places that were sought with the learned potential PET-MAD and ranked in r²SCAN+rVV10. Its back has the same ending, which is held too. For this record DFT relaxed all but the 42 held atoms of the slab's 120 (Hf₃₆O₆₀Cl₂₄), in a periodic cell of 11.87 by 12.09 Å at 114° (1.31 nm²) that is 30 Å high.", "dft": "Plane-wave PAW DFT in our DFT code, with a cutoff of 570 eV (around which the plane waves fade out), the Γ point alone, Gaussian smearing of 0.02 eV and a dipole correction. Each gas is one molecule in a box, at the same cutoff. Structures were converged on r²SCAN+rVV10's own forces, to 0.03 eV/Å unless a doubt says otherwise, by our optimiser, in which a learned potential only chooses the next point. Each energy is then a single point with a search for lower electronic states, magnetic ones included. The values in HSE06-D3(BJ), rev-vdW-DF2, RPBE and ωB97M-V are such single points on r²SCAN+rVV10's structures, and not those methods' own minima or saddles. RPBE has no dispersion term, so can put a state that dispersion binds, as it does a large adsorbed molecule, far too high.", "search": "Each changed surface was searched with the potential PET-MAD-S 1.6, learned from r²SCAN without spin, with D3(BJ) added, in 288 to 528 relaxations from random starts, short hot dynamics, ligands placed anew and hops of anions. Only forms in which every ligand is whole and bonded to the reacting atom, and no other metal atom has moved by over 1.6 Å, were counted. Those counts include a deeper search, from new starts and with more moves of anions, for the starting surface, the surface with 1 CF₃COO on its Hf atom and 1 Cl fewer, the surface with 2 CF₃COO on its Hf atom and 2 Cl fewer and the surface without its Hf atom and 4 Cl. The prepared surface stays the start unless DFT puts another form over 0.1 eV lower. The vacancy was also searched without the limit on moves, which gained 0.1 eV at most. More starts were then made from these states' forms and their relatives' (with other ligands, or more or fewer, on this slab or a like one), and most were first relaxed and ranked with a second learned potential. Such a start led DFT to the given form of [the starting surface], [the surface with 1 CF₃COO on its Hf atom and 1 Cl fewer] and [the surface with 2 CF₃COO on its Hf atom and 2 Cl fewer]. This record's counts and times leave out that ranking, and the starts that weren't kept. Molecules' shapes and spins were searched with the learned potential OrbMol-v2. DFT relaxed the lowest one or few of each, and its own lowest is given. A lower form may exist."}, "known_errors": ["This sort missed our check against the temperatures at which chlorosilanes and TiCl₄ begin to etch fluoride powders, which tests only an order. Over 17 cases, the energy of an atom's whole removal from one flat face in r²SCAN+rVV10 put 28 of 38 like pairs (74%) in the measured order, where the mark was 75% and chance gives 50%. Those cases rest on seven slabs, and no other ligand or sort of surface was tested.", "A search with twice the effort and another seed led DFT to a form of one of the changed surfaces over 0.1 eV lower in 11 of 46 repeated cases (by up to 1.33 eV). Those repeats were made without any deeper search. On halides, slabs with 1.5 to 2.1 times the atoms changed 12 cases' energies by 0.076 eV on average (2.1% of their mean size), and by at most 0.22. VASP, on the same structures and where it found the same total moments, changed 26 cases' energies by 0.035 eV on average (1.3% of their mean size), and by at most 0.18. A finer k-mesh changed 24 cases' energies by 0.007 eV on average (0.2% of their mean size), and by at most 0.08.", "With two or more ligands on the atom, one search alone can miss a far lower form. ", "Molecules and crystals passed our check of the changes between like cases, against measured or tabulated enthalpies, which include the vibrations that these energies lack. r²SCAN+rVV10's mean errors, with their shares of the enthalpies' mean size, were 0.17 eV (5%) for 19 sublimations of halides, 0.10 eV (9%) for 13 gaseous dimers and adducts, 0.31 eV (33%) for 9 gas reactions that each exchange two to four F for Cl (half of it from InF₃ alone) and 0.33 eV (35%) for 4 reactions that form gaseous acetylacetonates. In the first two groups its values mostly lie above the enthalpies. On r²SCAN+rVV10's structures the four shares were 4, 8, 50 and 52% in HSE06-D3(BJ); 11, 10, 39 and 46% in rev-vdW-DF2; 43, 42, 41 and 53% in RPBE; 4, 5, 35 and 24% in ωB97M-V.", "Energies are electronic ones, extrapolated to no smearing, with no zero-point, thermal or entropy terms and no spin–orbit coupling. They hold for this slab and coverage, and the slab's size wasn't varied for this case.", "These are differences between minima. No barrier was calculated, nor any decomposition of the ligands, and each gas is the one written molecule, though some would condense or form larger ones."], "doubts": ["Its Cl are crowded, as close as about 3 Å, so taking one off also releases strain."], "values": [{"quantity": "energy to take up the last ligand from its acid", "definition": "[the surface with 1 CF₃COO on its Hf atom and 1 Cl fewer] + CF₃COOH → [the surface with 2 CF₃COO on its Hf atom and 2 Cl fewer] + HCl", "eV": {"r²SCAN+rVV10": -0.51, "HSE06-D3(BJ)": -0.24, "rev-vdW-DF2": -0.38, "ωB97M-V": -0.55}}, {"quantity": "energy for the atom to leave with its ligands", "definition": "[the surface with 2 CF₃COO on its Hf atom and 2 Cl fewer] → [the surface without its Hf atom and 4 Cl] + HfCl₂(CF₃COO)₂", "eV": {"r²SCAN+rVV10": 3.38, "HSE06-D3(BJ)": 3.27, "rev-vdW-DF2": 2.7, "RPBE": -0.4, "ωB97M-V": 3.65}, "agreement": "The 4 methods with dispersion agree on the sign, and span 0.95 eV, or 28% of r²SCAN+rVV10's value. RPBE, without dispersion, has the opposite sign to r²SCAN+rVV10."}, {"quantity": "energy for the atom to leave as its plain halide", "definition": "[the starting surface] → [the surface without its Hf atom and 4 Cl] + HfCl₄", "eV": {"r²SCAN+rVV10": 2.27, "HSE06-D3(BJ)": 2.53, "rev-vdW-DF2": 1.85, "RPBE": 0.02, "ωB97M-V": 2.51}, "agreement": "The 4 methods with dispersion agree on the sign, and span 0.68 eV, or 30% of r²SCAN+rVV10's value."}, {"quantity": "energy of the whole removal from this site", "definition": "[the starting surface] + 2 CF₃COOH → [the surface without its Hf atom and 4 Cl] + HfCl₂(CF₃COO)₂ + 2 HCl", "eV": {"r²SCAN+rVV10": 2.34, "HSE06-D3(BJ)": 2.78, "rev-vdW-DF2": 2.01, "ωB97M-V": 2.53}}], "notes": ["With 1 CF₃COO, 1 of the surface's own O has changed site. That state's energy includes this, on which the methods can differ much.", "With 1 CF₃COO, the Hf atom has moved 3.6 Å from its place in the rebuilt surface.", "With 2 CF₃COO, 1 of the surface's own O has changed site. That state's energy includes this, on which the methods can differ much.", "With 2 CF₃COO, the Hf atom has moved 4.0 Å from its place in the rebuilt surface.", "Around the vacancy, 1 of the surface's own O has changed site. That state's energy includes this, on which the methods can differ much."], "states": {"about": "All of these are r²SCAN+rVV10's, unless a key names another method. An atom's number is its place in the cell, and a bonded neighbour is any atom within about 1.3 times the sum of the covalent radii. A slab's gap and edges are those of the whole thin slab at its k-points, surface states and underside included, so they aren't the material's own. Where a molecule has no bound empty level, its LUMO is a state of its box. The dipole is the whole cell's, and is positive where its positive end is on top. Numbers differ from state to state. Positions are those of the reacting atom, its ligands and their bonded neighbours, or of the atoms around a vacancy, with the vacuum along +z.", "each": [{"state": "the starting surface", "formula": "Hf₃₆O₆₀Cl₂₄", "other_starts_relaxed_by_dft_lie_higher_by_eV": [0.72, 0.72, 0.75, 0.76], "bonded_neighbours_Å": {"Hf107": "O104 2.06, Cl109 2.29, Cl110 2.34, Cl120 2.50, Cl114 2.52, Cl116 2.86"}, "bonds_that_tie_it_to_the_surface_Å": {"Hf107": [2.06, 2.5, 2.52, 2.86]}, "bader_charges_e": {"Hf107": 2.5}, "gap_eV": {"r²SCAN+rVV10": 3.55, "HSE06-D3(BJ)": 4.51}, "band_edges_from_the_vacuum_eV": {"r²SCAN+rVV10": {"highest_filled": -7.9, "lowest_empty": -4.36}, "HSE06-D3(BJ)": {"highest_filled": -8.5, "lowest_empty": -4.0}}, "dipole_e_Å": -0.1, "positions_Å": "O104 6.71 9.08 15.71; Hf107 6.29 8.54 17.65; Cl109 7.94 8.76 19.23; Cl110 4.61 7.65 19.00; Cl114 7.03 6.25 16.92; Cl116 3.93 8.69 16.04; Cl120 5.54 10.93 17.63"}, {"state": "the surface with 1 CF₃COO on its Hf atom and 1 Cl fewer", "formula": "Hf₃₆C₂O₆₂Cl₂₃F₃", "other_starts_relaxed_by_dft_lie_higher_by_eV": [0.5, 0.6, 0.65, 0.81, 0.81, 1.17], "bonded_neighbours_Å": {"Hf107": "O97 2.05, O120 2.16, Cl115 2.35, Cl117 2.42, Cl110 2.48, Cl113 2.50"}, "bonds_that_tie_it_to_the_surface_Å": {"Hf107": [2.05, 2.42, 2.48, 2.5]}, "ligands'_bonds_to_metal_atoms_Å": ["CF₃COO: O120–Hf107 2.16, O126–Hf88 2.27, O126–Hf101 2.26"], "rise_from_its_starting_place_Å": -0.19, "bader_charges_e": {"Hf107": 2.58, "O120": -1.27, "O126": -1.32, "sum over the ligands": -0.8}, "gap_eV": {"r²SCAN+rVV10": 2.77, "HSE06-D3(BJ)": 3.74}, "dipole_e_Å": 0.1}, {"state": "the surface with 2 CF₃COO on its Hf atom and 2 Cl fewer", "formula": "Hf₃₆C₄O₆₄Cl₂₂F₆", "other_starts_relaxed_by_dft_lie_higher_by_eV": [0.47, 0.56, 0.56, 1.2, 1.72, 1.75], "bonded_neighbours_Å": {"Hf107": "O97 2.06, O125 2.24, O132 2.40, Cl110 2.34, Cl115 2.35, Cl117 2.48"}, "bonds_that_tie_it_to_the_surface_Å": {"Hf107": [2.06, 2.48]}, "ligands'_bonds_to_metal_atoms_Å": ["CF₃COO: O119–Hf88 2.26, O119–Hf101 2.25, O125–Hf107 2.24", "CF₃COO: O126–Hf102 2.22, O132–Hf95 2.36, O132–Hf107 2.40"], "rise_from_its_starting_place_Å": 0.11, "bader_charges_e": {"Hf107": 2.58, "O119": -1.31, "O125": -1.26, "O126": -1.24, "O132": -1.28, "sum over the ligands": -1.58}, "gap_eV": {"r²SCAN+rVV10": 3.11, "HSE06-D3(BJ)": 4.12}, "band_edges_from_the_vacuum_eV": {"r²SCAN+rVV10": {"highest_filled": -7.66, "lowest_empty": -4.55}, "HSE06-D3(BJ)": {"highest_filled": -8.28, "lowest_empty": -4.16}}, "dipole_e_Å": 0.14, "positions_Å": "Hf88 2.14 9.04 14.35; Hf95 1.98 5.71 14.65; O97 3.69 5.06 15.72; Hf101 5.24 10.71 14.80; Hf102 -1.08 6.91 14.90; Hf107 3.80 5.35 17.76; Cl110 2.25 4.05 18.94; Cl115 5.08 5.99 19.63; Cl117 5.07 3.24 17.49; O119 3.86 9.24 15.80; C120 4.04 8.69 16.96; C121 4.35 9.69 18.12; F122 3.25 9.87 18.84; F123 4.69 10.90 17.58; F124 5.32 9.27 18.90; O125 3.91 7.51 17.20; O126 -0.42 6.89 17.01; C127 0.69 6.69 17.51; C128 0.81 7.08 19.01; F129 0.30 8.29 19.20; F130 2.10 7.12 19.39; F131 0.15 6.22 19.77; O132 1.72 6.21 16.94"}, {"state": "CF₃COOH", "formula": "C₂HO₂F₃", "bonded_neighbours_Å": {"H1": "O2 0.97"}, "bader_charges_e": {"H1": 0.61, "O8": -1.18}}, {"state": "HCl", "formula": "HCl", "bonded_neighbours_Å": {"H1": "Cl2 1.28"}, "bader_charges_e": {"H1": 0.29, "Cl2": -0.29}}, {"state": "the surface without its Hf atom and 4 Cl", "formula": "Hf₃₅O₆₀Cl₂₀", "other_starts_relaxed_by_dft_lie_higher_by_eV": [0.0, 0.34, 0.34, 0.5], "bonded_neighbours_Å": {"Cl115": "Hf94 2.48, Hf101 2.60", "O104": "Hf88 1.93, Hf101 1.98", "Hf101": "O104 1.98, O98 1.98, O77 2.00, O93 2.15, O87 2.29, Cl115 2.60", "Hf94": "O99 2.06, O85 2.11, O82 2.12, O93 2.16, O73 2.22, Cl115 2.48, Cl111 2.68", "Cl108": "Hf59 2.53, Hf89 2.55", "Cl109": "Hf95 2.54, Hf100 2.62", "Hf89": "O105 2.04, O80 2.05, O85 2.20, O83 2.25, O71 2.34, Cl114 2.38, Cl108 2.55", "Hf88": "O104 1.93, O84 2.08, O92 2.14, O79 2.20, O72 2.24, O87 2.26, Cl113 2.69"}, "gap_eV": {"r²SCAN+rVV10": 3.48, "HSE06-D3(BJ)": 4.45}, "dipole_e_Å": 0.34, "positions_Å": "Hf88 2.24 9.04 14.48; Hf89 7.80 5.41 14.71; Hf94 8.46 9.37 14.71; Hf101 5.12 10.62 14.81; O104 3.85 9.27 15.52; Cl108 5.81 6.82 13.96; Cl109 3.71 5.14 16.27; Cl115 6.57 9.03 16.29"}, {"state": "HfCl₂(CF₃COO)₂", "formula": "HfC₄O₄Cl₂F₆", "other_starts_relaxed_by_dft_lie_higher_by_eV": [0.14], "bonded_neighbours_Å": {"Hf1": "O4 2.12, O11 2.12, O17 2.28, O10 2.28, Cl2 2.31, Cl3 2.31, C12 2.53, C5 2.53"}, "bader_charges_e": {"Hf1": 2.6, "Cl2": -0.6, "Cl3": -0.6, "O4": -1.21, "O10": -1.21, "O11": -1.21, "O17": -1.21}, "homo_lumo_gap_eV": {"r²SCAN+rVV10": 5.01, "HSE06-D3(BJ)": 6.04}, "positions_Å": "Hf1 8.54 8.22 10.88; Cl2 9.29 6.18 11.67; Cl3 6.48 8.54 11.86; O4 9.84 9.52 11.94; C5 9.53 10.53 11.22; C6 10.22 11.87 11.53; F7 11.54 11.74 11.41; F8 9.94 12.23 12.79; F9 9.79 12.82 10.71; O10 8.71 10.42 10.29; O11 7.94 7.82 8.88; C12 9.12 7.95 8.43; C13 9.33 7.76 6.92; F14 8.57 8.62 6.24; F15 8.98 6.51 6.58; F16 10.60 7.95 6.58; O17 10.07 8.23 9.19"}, {"state": "HfCl₄", "formula": "HfCl₄", "bonded_neighbours_Å": {"Hf1": "Cl5 2.30, Cl4 2.30, Cl2 2.30, Cl3 2.30"}, "bader_charges_e": {"Hf1": 2.39, "Cl5": -0.6}}]}, "run_times": ["r²SCAN+rVV10 relaxation in our DFT code, with the learned potential PET-MAD choosing the steps, 31 runs (115 to 132 atoms): 49 to 328 s each on 16 vCPUs (AMD EPYC, AMD EPYC 9755, Intel Xeon).", "r²SCAN+rVV10 single point in our DFT code, with a search for lower electronic states, 31 runs (115 to 132 atoms): 109 to 457 s each on 16 vCPUs (AMD EPYC, AMD EPYC 9755, Intel Xeon, Intel Xeon 6975P-C).", "search for low forms with the learned potential PET-MAD and D3(BJ), 6 runs (115 to 132 atoms): 1,620 to 2,936 s each on 16 vCPUs (AMD EPYC, Intel Xeon).", "search for low forms with the learned potential PET-MAD and D3(BJ), 3 runs (115 to 120 atoms): 1,703 to 2,134 s each on 32 vCPUs (AMD EPYC, Intel Xeon).", "rev-vdW-DF2 single point in our DFT code, with a search for lower electronic states, 5 runs (115 to 132 atoms): 59 to 175 s each on 16 vCPUs (AMD EPYC, AMD EPYC 9755).", "RPBE single point in our DFT code, with a search for lower electronic states, 5 runs (115 to 132 atoms): 42 to 178 s each on 16 vCPUs (AMD EPYC, AMD EPYC 9755).", "HSE06-D3(BJ) single point in our DFT code, with a search for lower electronic states, 3 runs (120 to 132 atoms): 22 to 33 s each on one H100.", "ωB97M-V single point in our DFT code, with a search for lower electronic states, 3 runs (120 to 132 atoms): 65 to 77 s each on one H100.", "search for a molecule's low forms with the learned potential OrbMol-v2, 4 runs (2 to 17 atoms): 9 to 111 s each on 8 vCPUs (AMD EPYC, Intel Xeon).", "r²SCAN+rVV10 relaxation of a molecule in our DFT code, with the learned potential OrbMol-v2 choosing the steps, 5 runs (2 to 17 atoms): 13 to 119 s each on 16 vCPUs (AMD EPYC, Intel Xeon).", "r²SCAN+rVV10 single point of a molecule in our DFT code, with a search for lower electronic states, 3 runs (2 to 8 atoms): 37 to 41 s each on 8 vCPUs (AMD EPYC).", "rev-vdW-DF2 single point of a molecule in our DFT code, with a search for lower electronic states, 3 runs (2 to 8 atoms): 21 to 27 s each on 8 vCPUs (AMD EPYC).", "RPBE single point of a molecule in our DFT code, with a search for lower electronic states, 3 runs (2 to 8 atoms): 9 to 14 s each on 8 vCPUs (AMD EPYC).", "HSE06-D3(BJ) single point of a molecule in our DFT code, with a search for lower electronic states (8 atoms): 15 s on one H200.", "ωB97M-V single point of a molecule in our DFT code, with a search for lower electronic states, 2 runs (5 to 8 atoms): 16 to 19 s each on one H200.", "HSE06-D3(BJ) single point of a molecule in our DFT code, with a search for lower electronic states (2 atoms): 17 s on 8 vCPUs (AMD EPYC).", "ωB97M-V single point of a molecule in our DFT code, with a search for lower electronic states (2 atoms): 60 s on 8 vCPUs (AMD EPYC).", "HSE06-D3(BJ) single point in our DFT code, with a search for lower electronic states (115 atoms): 23 s on one H200.", "ωB97M-V single point in our DFT code, with a search for lower electronic states (115 atoms): 60 s on one H200.", "r²SCAN+rVV10 single point of a molecule in our DFT code, with a search for lower electronic states, 2 runs (17 atoms): 64 to 94 s each on 16 vCPUs (AMD EPYC, Intel Xeon 6975P-C).", "rev-vdW-DF2 single point of a molecule in our DFT code, with a search for lower electronic states (17 atoms): 58 s on 16 vCPUs (AMD EPYC).", "RPBE single point of a molecule in our DFT code, with a search for lower electronic states (17 atoms): 33 s on 16 vCPUs (Intel Xeon 6975P-C).", "HSE06-D3(BJ) single point of a molecule in our DFT code, with a search for lower electronic states (17 atoms): 123 s on 16 vCPUs (Intel Xeon 6975P-C).", "ωB97M-V single point of a molecule in our DFT code, with a search for lower electronic states (17 atoms): 654 s on 16 vCPUs (Intel Xeon).", "HSE06-D3(BJ) single point of a molecule in our DFT code, with a search for lower electronic states (5 atoms): 12 s on one H100.", "HSE06-D3(BJ) single point in our DFT code, with a search for lower electronic states (115 atoms): 547 s on 16 vCPUs (AMD EPYC).", "ωB97M-V single point in our DFT code, with a search for lower electronic states (115 atoms): 2,744 s on 16 vCPUs (AMD EPYC)."]}